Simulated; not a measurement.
{"material": "amorphous AlN", "defect": "Ir in place of Al", "method": "These results are calculated by density functional theory, in the hybrid HSE06 unless a key names another functional. The film is modelled by 6 periodic cells, with no surface, which were chosen from 12 for a low energy and a wide gap. First the learned potential PET-MAD-S 1.6 quenched them from the melt at about 100 K/ps, with springs to keep hot anions from pairing. r²SCAN then aged each by keeping whichever of over 100 local disturbances lowered it, and r²SCAN+rVV10 relaxed it to zero stress. Plain r²SCAN then relaxed its atoms once more. Each site is a random Al atom of a cell. The film only relaxes about the defect, and isn't melted or annealed with it, so an impurity that was there during growth may be bonded otherwise. Our plane-wave PAW DFT code relaxed each charge at fixed volume and spin, first in r²SCAN (500 eV) from distorted starts and from the neighbouring charges' structures, and then in HSE06 (450 eV) from the best of those, and at some sites also from the bond that two holes make in the cell with nothing added, at the k-point (¼, ¼, ¼), with Γ too for the band edges. Spin–orbit coupling and zero-point motion are left out. Charged cells have Kumagai and Oba's correction, and vertical levels that of Gake et al., both in our own code, with the film's dielectric constants from perturbation theory in r²SCAN, at Γ in one to three of its cells. A carrier that is trapped away from the defect gets a point charge of its own, even in a neutral cell. Where such a neutral has one pair and no spin, the defect's point charge is shifted by the dipole of the ions' moves. With a distant carrier the correction is rough, and can be off by more than the error stated below.", "known_error": "In our tests, mostly on vacancies, H and main-group guests in oxides and nitrides, a site's thermodynamic level in HSE06 moved by 0.05 eV in VASP at the same structures (root mean square), by 0.2 in a cell four times as large, and by 0.2 with 60% more starts, which moved a mean of six sites by 0.1. Most hardly moved, and a few by 1 eV or more. Those starts moved HSE06's vertical levels by 0.4 eV, and formation energies in both HSE06 and r²SCAN by 0.2, apart from two sites in Si₃N₄. Where we compared them, HSE06's gaps of such cells lay from about 1.5 eV under measured ones (SiO₂ and AlN) to about 1 over (Nb₂O₅), so whether a level near an edge is in a real film's gap isn't settled.", "check_against_measurements": "We found no measured level of an identified defect in an amorphous nitride. In HSE06, eleven vertical levels in amorphous oxides were 0.9 eV from measured absorption, photoemission and detrapping energies (root mean square), which misses our bar of 0.6, though an absorption also has the attraction that these leave out. The error in a change was 1.2 eV, against 2.1 for predicting none. HSE06's thermodynamic levels in two silicate glasses failed against redox potentials in melts: under 80% of pairs were in order, and changes were worse than predicting none. A melt compensates each charge and these cells don't, and the errors follow the defect's charge, by about 1 eV for each unit.", "definitions": "A level is the Fermi level at which two relaxed charges are equal in energy, whatever barrier lies between them. A vertical level keeps the atoms of its first charge, and has no attraction between electron and hole. Each method's edges are its own highest filled and lowest empty levels of the same cell with nothing added. They can be tail states, and they and the film's own traps can lie on the miscoordinated atoms that a fast quench leaves. U is the level at which a charge gains an electron less that at which it loses one. It is given only at sites where every carrier is on or beside the defect, and the spin on the Ir changes in both steps with no bond between anions made or broken, so its mean needn't be the difference of the mean levels. A carrier counts as spread if under about half of it lies in a sphere of 15 atoms' volume. So small a cell can't hold a shallow, hydrogen-like state. A state with no unpaired electron is spin-restricted. Each method has its own state of each charge, which is the lowest that it found before any correction, except that one with a spread carrier has to be 0.7 eV lower to count, and one with a carrier trapped elsewhere 0.5 eV. Charges that weren't tried can be lower, as the film itself can trap further carriers. A bond is any contact within 0.45 Å of the covalent radii's sum that no third atom bridges at over 80°. But two cations, or two anions, that have two N or O neighbours in common count as bonded only if they share a filled orbital near the gap. Formation energies have the Fermi level at the method's own valence edge, and exchange atoms with fcc Ir and fcc Al. They leave out what the glass itself gained, where undoing the defect shows a gain. If the Ir held all the change, its formal valence would be the charge plus 3.", "charges_tried": ["+2", "+1", "0", "−1", "−2"], "sites": 6, "levels": [{"charges": "+2/+1", "above_valence_edge_in_hse06_ev": {"mean": 0.51, "standard_deviation": 0.25, "sites": 6}, "below_conduction_edge_in_hse06_ev": {"mean": 3.01, "standard_deviation": 0.19, "sites": 6}, "above_valence_edge_by_site_in_hse06_ev": [0.83, 0.49, 0.56, 0.63, 0.44, 0.08], "above_valence_edge_where_all_carriers_are_on_or_beside_the_defect_in_hse06_ev": {"mean": 0.48, "standard_deviation": 0.27, "sites": 5}, "above_valence_edge_in_r2scan_ev": {"mean": -0.06, "standard_deviation": 0.32, "sites": 6}, "notes_on_hse06": ["At 1 of the 6 sites a carrier lies mainly on the film's atoms beyond the defect's first neighbours at charge +2, in a trap that the film has anyway or that the defect made."]}, {"charges": "+1/0", "above_valence_edge_in_hse06_ev": {"mean": 1.13, "standard_deviation": 0.37, "sites": 6}, "below_conduction_edge_in_hse06_ev": {"mean": 2.39, "standard_deviation": 0.31, "sites": 6}, "above_valence_edge_by_site_in_hse06_ev": [1.8, 1.22, 1.18, 0.8, 0.96, 0.81], "above_valence_edge_in_r2scan_ev": {"mean": 0.68, "standard_deviation": 0.34, "sites": 6}}, {"charges": "0/−1", "above_valence_edge_in_hse06_ev": {"mean": 2.1, "standard_deviation": 0.23, "sites": 6}, "below_conduction_edge_in_hse06_ev": {"mean": 1.42, "standard_deviation": 0.16, "sites": 6}, "above_valence_edge_by_site_in_hse06_ev": [2.47, 2.24, 2.06, 2.02, 1.94, 1.85], "above_valence_edge_in_r2scan_ev": {"mean": 1.43, "standard_deviation": 0.2, "sites": 6}}, {"charges": "−1/−2", "above_valence_edge_in_hse06_ev": {"mean": 2.32, "standard_deviation": 0.49, "sites": 6}, "below_conduction_edge_in_hse06_ev": {"mean": 1.19, "standard_deviation": 0.39, "sites": 6}, "above_valence_edge_by_site_in_hse06_ev": [3.22, 2.42, 2.0, 2.08, 1.86, 2.37], "above_valence_edge_in_r2scan_ev": {"mean": 1.78, "standard_deviation": 0.5, "sites": 6}}, {"charges": "0/−2", "above_valence_edge_in_hse06_ev": {"mean": 2.21, "standard_deviation": 0.34, "sites": 6}, "below_conduction_edge_in_hse06_ev": {"mean": 1.31, "standard_deviation": 0.25, "sites": 6}, "above_valence_edge_by_site_in_hse06_ev": [2.85, 2.33, 2.03, 2.05, 1.9, 2.11], "above_valence_edge_in_r2scan_ev": {"mean": 1.61, "standard_deviation": 0.33, "sites": 6}}], "vertical_levels": [{"from_charge": "+2", "to_charge": "+1", "above_valence_edge_in_hse06_ev": {"mean": 1.51, "standard_deviation": 0.31, "sites": 5}, "below_conduction_edge_in_hse06_ev": {"mean": 1.99, "standard_deviation": 0.33, "sites": 5}, "above_valence_edge_by_site_in_hse06_ev": [1.6, 1.76, 1.48, null, 1.71, 0.98], "notes_on_hse06": ["At 1 of the 6 sites there is no value, as a carrier lay away from the defect, the orbital nearest the gap wasn't the defect's, the changed state wasn't found on it, or a calculation failed. Any mean leaves such sites out."]}, {"from_charge": "+1", "to_charge": "+2", "above_valence_edge_in_hse06_ev": {"mean": -0.14, "standard_deviation": 0.25, "sites": 3}, "below_conduction_edge_in_hse06_ev": {"mean": 3.69, "standard_deviation": 0.11, "sites": 3}, "above_valence_edge_by_site_in_hse06_ev": [0.15, -0.29, -0.29, null, null, null], "notes_on_hse06": ["At 2 of the 6 sites it lies within the valence band.", "At 3 of the 6 sites there is no value, as a carrier lay away from the defect, the orbital nearest the gap wasn't the defect's, the changed state wasn't found on it, or a calculation failed. Any mean leaves such sites out."]}, {"from_charge": "+1", "to_charge": "0", "above_valence_edge_in_hse06_ev": {"mean": 1.96, "standard_deviation": 0.37, "sites": 6}, "below_conduction_edge_in_hse06_ev": {"mean": 1.56, "standard_deviation": 0.33, "sites": 6}, "above_valence_edge_by_site_in_hse06_ev": [2.53, 2.15, 2.12, 1.65, 1.76, 1.54]}, {"from_charge": "0", "to_charge": "+1", "above_valence_edge_in_hse06_ev": {"mean": 0.34, "standard_deviation": 0.4, "sites": 6}, "below_conduction_edge_in_hse06_ev": {"mean": 3.18, "standard_deviation": 0.33, "sites": 6}, "above_valence_edge_by_site_in_hse06_ev": [1.1, 0.41, 0.34, 0.03, 0.07, 0.08]}, {"from_charge": "0", "to_charge": "−1", "above_valence_edge_in_hse06_ev": {"mean": 3.28, "standard_deviation": 0.39, "sites": 6}, "below_conduction_edge_in_hse06_ev": {"mean": 0.24, "standard_deviation": 0.31, "sites": 6}, "above_valence_edge_by_site_in_hse06_ev": [3.7, 3.72, 3.06, 3.41, 2.83, 2.94], "notes_on_hse06": ["At 1 of the 6 sites it lies within the conduction band."]}, {"from_charge": "−1", "to_charge": "0", "above_valence_edge_in_hse06_ev": {"mean": 0.8, "standard_deviation": 0.35, "sites": 6}, "below_conduction_edge_in_hse06_ev": {"mean": 2.72, "standard_deviation": 0.23, "sites": 6}, "above_valence_edge_by_site_in_hse06_ev": [1.33, 0.88, 0.61, 1.01, 0.33, 0.61]}, {"from_charge": "−1", "to_charge": "−2", "above_valence_edge_in_hse06_ev": {"mean": 3.31, "standard_deviation": 0.58, "sites": 6}, "below_conduction_edge_in_hse06_ev": {"mean": 0.21, "standard_deviation": 0.47, "sites": 6}, "above_valence_edge_by_site_in_hse06_ev": [4.0, 3.41, 3.25, 3.86, 2.54, 2.8], "notes_on_hse06": ["At 2 of the 6 sites it lies within the conduction band."]}, {"from_charge": "−2", "to_charge": "−1", "above_valence_edge_in_hse06_ev": {"mean": 1.5, "standard_deviation": 0.52, "sites": 5}, "below_conduction_edge_in_hse06_ev": {"mean": 2.04, "standard_deviation": 0.43, "sites": 5}, "above_valence_edge_by_site_in_hse06_ev": [2.43, 1.38, null, 1.19, 1.21, 1.29], "notes_on_hse06": ["At 1 of the 6 sites there is no value, as a carrier lay away from the defect, the orbital nearest the gap wasn't the defect's, the changed state wasn't found on it, or a calculation failed. Any mean leaves such sites out."]}], "u_by_charge_in_hse06_ev": {"+1": {"mean": 0.71, "standard_deviation": 0.17, "sites": 5}, "0": {"mean": 0.97, "standard_deviation": 0.18, "sites": 6}, "−1": {"mean": 0.23, "standard_deviation": 0.33, "sites": 6}}, "states_in_hse06": [{"charge": "+2", "sites_by_where_its_carriers_lie": {"on or beside the defect": 5, "some trapped elsewhere in the film": 1}, "sites_where_it_is_the_lowest_of_the_charges_tried_somewhere_in_the_gap": 6, "sites_by_unpaired_electrons": {"0": 6}, "sites_with_a_new_bond_between_anions": {"N–N": 1}, "the_guests_spin_and_bonds_are_of": "the 5 of these sites with no carrier elsewhere", "bonds_of_the_added_Ir": {"N": {"mean_number": 4.0, "mean_length_angstrom": 1.93}}, "formation_energy_in_r2scan_ev": {"mean": 5.81, "standard_deviation": 0.32, "sites": 6}}, {"charge": "+1", "sites_by_where_its_carriers_lie": {"on or beside the defect": 6}, "sites_where_it_is_the_lowest_of_the_charges_tried_somewhere_in_the_gap": 6, "sites_by_unpaired_electrons": {"1": 6}, "sites_by_element_with_most_spin": {"Ir": 6}, "spin_on_the_added_Ir_where_the_state_has_unpaired_electrons": {"mean": 0.57, "standard_deviation": 0.03, "sites": 6}, "bonds_of_the_added_Ir": {"N": {"mean_number": 4.3, "mean_length_angstrom": 2.04}}, "formation_energy_in_r2scan_ev": {"mean": 5.75, "standard_deviation": 0.06, "sites": 6}}, {"charge": "0", "sites_by_where_its_carriers_lie": {"on or beside the defect": 6}, "sites_where_it_is_the_lowest_of_the_charges_tried_somewhere_in_the_gap": 6, "sites_by_unpaired_electrons": {"0": 6}, "bonds_of_the_added_Ir": {"N": {"mean_number": 4.7, "mean_length_angstrom": 2.13}}, "formation_energy_in_r2scan_ev": {"mean": 6.43, "standard_deviation": 0.36, "sites": 6}}, {"charge": "−1", "sites_by_where_its_carriers_lie": {"on or beside the defect": 6}, "sites_where_it_is_the_lowest_of_the_charges_tried_somewhere_in_the_gap": 4, "sites_by_unpaired_electrons": {"1": 6}, "sites_by_element_with_most_spin": {"Ir": 6}, "spin_on_the_added_Ir_where_the_state_has_unpaired_electrons": {"mean": 0.65, "standard_deviation": 0.05, "sites": 6}, "bonds_of_the_added_Ir": {"N": {"mean_number": 3.5, "mean_length_angstrom": 2.1}, "Al": {"mean_number": 1.0, "mean_length_angstrom": 2.47}}, "formation_energy_in_r2scan_ev": {"mean": 7.87, "standard_deviation": 0.55, "sites": 6}}, {"charge": "−2", "sites_by_where_its_carriers_lie": {"on or beside the defect": 6}, "sites_where_it_is_the_lowest_of_the_charges_tried_somewhere_in_the_gap": 6, "sites_by_unpaired_electrons": {"0": 5, "2": 1}, "sites_by_element_with_most_spin": {"Ir": 1}, "spin_on_the_added_Ir_where_the_state_has_unpaired_electrons": {"mean": 1.26, "sites": 1}, "bonds_of_the_added_Ir": {"N": {"mean_number": 3.3, "mean_length_angstrom": 2.13}, "Al": {"mean_number": 1.3, "mean_length_angstrom": 2.47}}, "formation_energy_in_r2scan_ev": {"mean": 9.65, "standard_deviation": 1.0, "sites": 6}}], "film": {"cells": 6, "atoms_in_a_cell": {"Al": 54, "N": 54}, "atoms_of_all_its_cells_by_number_of_bonds_in_r2scan": {"Al": {"3": 6, "4": 301, "5": 17}, "N": {"3": 14, "4": 291, "5": 19}}, "density_in_r2scan_rvv10_g_per_cm3": 3.12, "static_dielectric_constant_in_r2scan": 9.81, "electronic_dielectric_constant_in_r2scan": 4.37, "gap_in_hse06_ev": 3.52, "gap_in_r2scan_ev": 2.77, "cells_found_to_trap_one_hole_stably_with_nothing_added_in_hse06": "6 of 6", "level_of_that_hole_above_valence_edge_in_hse06_ev": {"mean": 0.6, "standard_deviation": 0.09, "sites": 6}, "cells_found_to_trap_one_electron_stably_with_nothing_added_in_hse06": "5 of 6", "level_of_that_electron_above_valence_edge_in_hse06_ev": {"mean": 3.32, "standard_deviation": 0.23, "sites": 6}}, "run_times": ["a batch of r²SCAN relaxations in our DFT code, 138 runs (108 atoms): 9 to 458 s each on 16 vCPUs (AMD EPYC).", "a batch of r²SCAN single points in our DFT code, 6 runs (108 atoms): 7 to 10 s each on 16 vCPUs (AMD EPYC).", "a batch of HSE06 relaxations in our DFT code, 42 runs (108 atoms): 36 to 594 s each on 16 vCPUs (AMD EPYC).", "a batch of HSE06 single points in our DFT code, 12 runs (108 atoms): 16 to 771 s each on 16 vCPUs (AMD EPYC).", "a further HSE06 relaxation in our DFT code, 2 runs (108 atoms): 244 to 420 s each on 16 vCPUs (Intel Xeon).", "a further r²SCAN relaxation in our DFT code (108 atoms): 14 s on 16 vCPUs (Intel Xeon)."]}